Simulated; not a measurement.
{"formula": "YInI4", "space_group": "C2/m", "property": "band gap", "method": {"name": "HSE06, without phonons or spin–orbit coupling, but for the values that name the coupling", "program": "dft", "known_error": "In our tests on 31 oxides and halides of Zn, Cd, Ga, In, Ge, Sn or Sb, HSE06's gap was nearly always narrower than the measured one, by 0.55 eV on average."}, "notes": ["The change that spin–orbit coupling makes to the gap is from HSE06 made self-consistent with it.", "Coordinates of k are in the reciprocal axes of the conventional cell."], "values": {"band_gap_eV": 1.86, "gap_type": "indirect", "valence_top_at": "zone-boundary point k = (0, 0, 0.5)", "conduction_bottom_at": "zone-boundary point k = (1, 0, 0)", "least_direct_gap_eV": 2.07, "least_direct_gap_at": "zone-boundary point k = (1, 0, −0.5)", "band_gap_with_spin_orbit_eV": 1.78, "least_direct_gap_with_spin_orbit_eV": 1.99}, "structure": {"cell": {"a": 13.923, "b": 4.41, "c": 8.517, "beta": 103.29}, "sites": [["Y", "2a", 0, 0, 0], ["In", "2d", 0, 0.5, 0.5], ["I", "4i", 0.1336, 0, 0.3287], ["I", "4i", 0.3743, 0, 0.1029]], "relaxed_in": "r²SCAN+rVV10", "starting_structure": "a calculated one from the Alexandria database"}, "ground_state": {"method": "r²SCAN+rVV10", "program": "dft", "energy_above_hull_meV_per_atom": 45, "band_gap_eV": 1.4, "band_gap_with_spin_orbit_eV": 1.33, "magnetic_order": "none"}, "run_times": {"this_property": ["HSE06 single point with band energies, 2 runs (6 atoms): 12 s (16 k-points, bands at 2 k-points) and 25 s (72 k-points, bands at 4 k-points) on 16 vCPUs (Intel Xeon).", "HSE06+SOC single point with band energies (6 atoms, 16 k-points, bands at 2 k-points): 82 s on 16 vCPUs (Intel Xeon).", "Together these used 32 vCPU-minutes."]}}